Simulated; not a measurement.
{"series": "Wet etching by HCl, with 3 further water molecules: [M(OH)₃–NH₂]⁻", "what_changes": "the element M", "about": "These values are gathered from the members' own records, and the series may have further members that aren't given here. A pair of members is compared in the methods that have both. The methods disagree on it if two put it in opposite orders, each by more than any stated margin, and it's otherwise too close to tell if one is within that margin. Signs are counted likewise. A percentage is null where the mean size is within the margin. Agreement between methods doesn't show that they're right.", "quantities": [{"quantity": "the free-energy barrier at 25 °C, in kJ/mol, as the largest rise from the separate reactants, their complex or an intermediate", "methods_and_checks": ["Each cluster is a free molecule, whose name gives the bond that breaks after a dash, or as atoms 1 and 2 of its SMILES, and one step's rate isn't a film's etch rate. The functionals' values are def2-TZVPD single points by PySCF 2.15.1, in SMD water unless another continuum is named, on B3LYP-D4's structures, which a learned potential proposed, and with B3LYP-D4's vibrations. Any CCSD(T) is Psi4 1.11's DLPNO, with MP2's correction to the basis limit and ωB97M-V's solvation. The separate reactants are the cluster alone, and the etchant with its waters, each at 1 mol/L but for water, which is pure. Every method's barrier is along the path whose top is the lowest found by ωB97M-V, though it may start from a minimum beside that path, and every method's highest free energy is on that same path, which needn't be the lowest by the other methods. These calculations missed their check against measurements. ωB97M-V's barriers are 13 kJ/mol (17%) off on average for molecules in water, and order 49 of 53 clearly different pairs rightly, but its differences are about as far off as the measured ones are large. Against films' etch rates it's 27 kJ/mol (30%) off for Si, Ge and their compounds, and 44 (54%) too low for metals' oxides. It orders only 24 of 35 clear pairs of films rightly, and wrongly makes nitride faster than silica in dilute HF, and Ge slower than Si in H₂O₂.", "A metal starts with at most four neighbours here, fewer than it has in many solids, and so may react far more easily than its film. Its levels include its uptake of water, which is taken to be fast, so they aren't like for like with a nonmetal's. It can take up only the case's own few waters, which it shares with any second metal, so it may still have too few.", "The etchant's parts start together, and the cost of bringing them together from a dilute bath is left out."], "members": [{"member": "[Al(OH)₃–NH₂]⁻", "note": "Binding first. Its zero leaves out the coming together of Cl⁻ and H₃O⁺ from a dilute bath, whose free energy is +22 kJ/mol by ωB97M-V at 1 mol/L, from three waters round each.", "ωB97M-V": 39.6, "PBE0-D3(BJ)": 45.3, "r²SCAN-D4": 42.2, "LC-ωPBE-D3(BJ)": 41.6, "CCSD(T)": 40.0, "ωB97M-V in C-PCM": 35.6}, {"member": "[Ga(OH)₃–NH₂]⁻", "note": "Binding first. Its zero leaves out the coming together of Cl⁻ and H₃O⁺ from a dilute bath, whose free energy is +22 kJ/mol by ωB97M-V at 1 mol/L, from three waters round each.", "ωB97M-V": 30.9, "PBE0-D3(BJ)": 36.9, "r²SCAN-D4": 31.2, "LC-ωPBE-D3(BJ)": 36.5, "ωB97M-V in C-PCM": 27.1}, {"member": "[In(OH)₃–NH₂]⁻", "note": "Binding first. Its zero leaves out the coming together of Cl⁻ and H₃O⁺ from a dilute bath, whose free energy is +22 kJ/mol by ωB97M-V at 1 mol/L, from three waters round each.", "ωB97M-V": 37.9, "PBE0-D3(BJ)": 34.2, "r²SCAN-D4": 38.6, "LC-ωPBE-D3(BJ)": 38.0, "ωB97M-V in C-PCM": 38.0}], "agreement": {"margin": 4.0, "all methods": {"on_each_member's_sign": {"agree": 3, "disagree": 0}, "on_each_pair's_order": {"agree": 1, "disagree": 0, "too_close_to_tell": 2}}, "PBE0-D3(BJ) against ωB97M-V": {"on_each_member's_sign": {"agree": 3, "disagree": 0}, "on_each_pair's_order": {"agree": 1, "disagree": 0, "too_close_to_tell": 2}, "mean_difference": 2.67, "mean_absolute_difference_as_percent_of_the_mean_size": 14.2, "mean_absolute_difference_in_changes_between_members_as_percent_of_their_mean_size": 111.5}, "r²SCAN-D4 against ωB97M-V": {"on_each_member's_sign": {"agree": 3, "disagree": 0}, "on_each_pair's_order": {"agree": 2, "disagree": 0, "too_close_to_tell": 1}, "mean_difference": 1.2, "mean_absolute_difference_as_percent_of_the_mean_size": 3.3, "mean_absolute_difference_in_changes_between_members_as_percent_of_their_mean_size": 26.4}, "LC-ωPBE-D3(BJ) against ωB97M-V": {"on_each_member's_sign": {"agree": 3, "disagree": 0}, "on_each_pair's_order": {"agree": 1, "disagree": 0, "too_close_to_tell": 2}, "mean_difference": 2.57, "mean_absolute_difference_as_percent_of_the_mean_size": 7.1, "mean_absolute_difference_in_changes_between_members_as_percent_of_their_mean_size": 63.2}, "ωB97M-V in C-PCM against ωB97M-V": {"on_each_member's_sign": {"agree": 3, "disagree": 0}, "on_each_pair's_order": {"agree": 2, "disagree": 0, "too_close_to_tell": 1}, "mean_difference": -2.57, "mean_absolute_difference_as_percent_of_the_mean_size": 7.3, "mean_absolute_difference_in_changes_between_members_as_percent_of_their_mean_size": 47.1}}}, {"quantity": "the path's highest free energy above the separate reactants at 25 °C, in kJ/mol", "methods_and_checks": ["Each cluster is a free molecule, whose name gives the bond that breaks after a dash, or as atoms 1 and 2 of its SMILES, and one step's rate isn't a film's etch rate. The functionals' values are def2-TZVPD single points by PySCF 2.15.1, in SMD water unless another continuum is named, on B3LYP-D4's structures, which a learned potential proposed, and with B3LYP-D4's vibrations. Any CCSD(T) is Psi4 1.11's DLPNO, with MP2's correction to the basis limit and ωB97M-V's solvation. The separate reactants are the cluster alone, and the etchant with its waters, each at 1 mol/L but for water, which is pure. Every method's barrier is along the path whose top is the lowest found by ωB97M-V, though it may start from a minimum beside that path, and every method's highest free energy is on that same path, which needn't be the lowest by the other methods. These calculations missed their check against measurements. ωB97M-V's barriers are 13 kJ/mol (17%) off on average for molecules in water, and order 49 of 53 clearly different pairs rightly, but its differences are about as far off as the measured ones are large. Against films' etch rates it's 27 kJ/mol (30%) off for Si, Ge and their compounds, and 44 (54%) too low for metals' oxides. It orders only 24 of 35 clear pairs of films rightly, and wrongly makes nitride faster than silica in dilute HF, and Ge slower than Si in H₂O₂.", "A metal starts with at most four neighbours here, fewer than it has in many solids, and so may react far more easily than its film. Its levels include its uptake of water, which is taken to be fast, so they aren't like for like with a nonmetal's. It can take up only the case's own few waters, which it shares with any second metal, so it may still have too few.", "The etchant's parts start together, and the cost of bringing them together from a dilute bath is left out."], "members": [{"member": "[Al(OH)₃–NH₂]⁻", "ωB97M-V": -70.1, "PBE0-D3(BJ)": -65.5, "r²SCAN-D4": -66.6, "LC-ωPBE-D3(BJ)": -69.1, "CCSD(T)": -74.0, "ωB97M-V in C-PCM": -86.7}, {"member": "[Ga(OH)₃–NH₂]⁻", "ωB97M-V": -75.1, "PBE0-D3(BJ)": -70.3, "r²SCAN-D4": -72.9, "LC-ωPBE-D3(BJ)": -70.4, "ωB97M-V in C-PCM": -91.2}, {"member": "[In(OH)₃–NH₂]⁻", "ωB97M-V": -100.4, "PBE0-D3(BJ)": -97.8, "r²SCAN-D4": -100.5, "LC-ωPBE-D3(BJ)": -98.9, "ωB97M-V in C-PCM": -114.8}], "agreement": {"margin": 4.0, "all methods": {"on_each_member's_sign": {"agree": 3, "disagree": 0}, "on_each_pair's_order": {"agree": 2, "disagree": 0, "too_close_to_tell": 1}}, "PBE0-D3(BJ) against ωB97M-V": {"on_each_member's_sign": {"agree": 3, "disagree": 0}, "on_each_pair's_order": {"agree": 3, "disagree": 0}, "mean_difference": 4.0, "mean_absolute_difference_as_percent_of_the_mean_size": 4.9, "mean_absolute_difference_in_changes_between_members_as_percent_of_their_mean_size": 7.3}, "r²SCAN-D4 against ωB97M-V": {"on_each_member's_sign": {"agree": 3, "disagree": 0}, "on_each_pair's_order": {"agree": 3, "disagree": 0}, "mean_difference": 1.87, "mean_absolute_difference_as_percent_of_the_mean_size": 2.4, "mean_absolute_difference_in_changes_between_members_as_percent_of_their_mean_size": 11.9}, "LC-ωPBE-D3(BJ) against ωB97M-V": {"on_each_member's_sign": {"agree": 3, "disagree": 0}, "on_each_pair's_order": {"agree": 2, "disagree": 0, "too_close_to_tell": 1}, "mean_difference": 2.4, "mean_absolute_difference_as_percent_of_the_mean_size": 2.9, "mean_absolute_difference_in_changes_between_members_as_percent_of_their_mean_size": 12.2}, "ωB97M-V in C-PCM against ωB97M-V": {"on_each_member's_sign": {"agree": 3, "disagree": 0}, "on_each_pair's_order": {"agree": 3, "disagree": 0}, "mean_difference": -15.7, "mean_absolute_difference_as_percent_of_the_mean_size": 19.2, "mean_absolute_difference_in_changes_between_members_as_percent_of_their_mean_size": 7.3}}}, {"quantity": "the free energy of the whole reaction with the neutral reagent, between separate molecules with no explicit water at 25 °C, in kJ/mol", "methods_and_checks": ["Each cluster is a free molecule, whose name gives the bond that breaks after a dash, or as atoms 1 and 2 of its SMILES, and one step's rate isn't a film's etch rate. The functionals' values are def2-TZVPD single points by PySCF 2.15.1, in SMD water unless another continuum is named, on B3LYP-D4's structures, which a learned potential proposed, and with B3LYP-D4's vibrations. Any CCSD(T) is Psi4 1.11's DLPNO, with MP2's correction to the basis limit and ωB97M-V's solvation. The separate reactants are the cluster alone, and the etchant with its waters, each at 1 mol/L but for water, which is pure.", "Against eight measured equilibria, ωB97M-V's net reactions are 28 kJ/mol (109%) too favourable for the four in which HF replaces a borate's OH, and 6 (47%) off on average for the rest."], "members": [{"member": "[Al(OH)₃–NH₂]⁻", "ωB97M-V": -126.3, "PBE0-D3(BJ)": -128.9, "r²SCAN-D4": -128.2, "LC-ωPBE-D3(BJ)": -127.0, "CCSD(T)": -126.1, "ωB97M-V in C-PCM": -131.5}, {"member": "[Ga(OH)₃–NH₂]⁻", "ωB97M-V": -127.0, "PBE0-D3(BJ)": -129.9, "r²SCAN-D4": -129.1, "LC-ωPBE-D3(BJ)": -125.5, "CCSD(T)": -124.0, "ωB97M-V in C-PCM": -132.0}, {"member": "[In(OH)₃–NH₂]⁻", "ωB97M-V": -143.6, "PBE0-D3(BJ)": -146.4, "r²SCAN-D4": -146.5, "LC-ωPBE-D3(BJ)": -143.0, "CCSD(T)": -142.6, "ωB97M-V in C-PCM": -147.1}], "agreement": {"margin": 4.0, "all methods": {"on_each_member's_sign": {"agree": 3, "disagree": 0}, "on_each_pair's_order": {"agree": 2, "disagree": 0, "too_close_to_tell": 1}}, "PBE0-D3(BJ) against ωB97M-V": {"on_each_member's_sign": {"agree": 3, "disagree": 0}, "on_each_pair's_order": {"agree": 2, "disagree": 0, "too_close_to_tell": 1}, "mean_difference": -2.77, "mean_absolute_difference_as_percent_of_the_mean_size": 2.1, "mean_absolute_difference_in_changes_between_members_as_percent_of_their_mean_size": 1.7}, "r²SCAN-D4 against ωB97M-V": {"on_each_member's_sign": {"agree": 3, "disagree": 0}, "on_each_pair's_order": {"agree": 2, "disagree": 0, "too_close_to_tell": 1}, "mean_difference": -2.3, "mean_absolute_difference_as_percent_of_the_mean_size": 1.7, "mean_absolute_difference_in_changes_between_members_as_percent_of_their_mean_size": 5.8}, "LC-ωPBE-D3(BJ) against ωB97M-V": {"on_each_member's_sign": {"agree": 3, "disagree": 0}, "on_each_pair's_order": {"agree": 2, "disagree": 0, "too_close_to_tell": 1}, "mean_difference": 0.467, "mean_absolute_difference_as_percent_of_the_mean_size": 0.7, "mean_absolute_difference_in_changes_between_members_as_percent_of_their_mean_size": 12.7}, "CCSD(T) against ωB97M-V": {"on_each_member's_sign": {"agree": 3, "disagree": 0}, "on_each_pair's_order": {"agree": 2, "disagree": 0, "too_close_to_tell": 1}, "mean_difference": 1.4, "mean_absolute_difference_as_percent_of_the_mean_size": 1.1, "mean_absolute_difference_in_changes_between_members_as_percent_of_their_mean_size": 16.2}, "ωB97M-V in C-PCM against ωB97M-V": {"on_each_member's_sign": {"agree": 3, "disagree": 0}, "on_each_pair's_order": {"agree": 2, "disagree": 0, "too_close_to_tell": 1}, "mean_difference": -4.57, "mean_absolute_difference_as_percent_of_the_mean_size": 3.5, "mean_absolute_difference_in_changes_between_members_as_percent_of_their_mean_size": 9.8}}}]}